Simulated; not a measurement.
{"formula": "KHgCoCl5", "space_group": "C2/c", "property": "Bader charges", "method": {"name": "r²SCAN+U+rVV10 (U = 2.3 eV on Co), with Bader's analysis of the density", "program": "our DFT code", "known_error": "In our tests on over 100 crystals, our DFT code's and VASP's mean charges of an element differed by 0.01 e in the median, and by about 0.3 e at most, in perchlorates, where our DFT code's match a calculation with all the electrons."}, "notes": ["Sites are numbered by element in the order of the structure's list, and are given only where an element's atoms differ by 0.05 e or more.", "A Bader charge is not an oxidation state: in a salt it's usually smaller, and in an alloy it also counts how the atoms share the space.", "Our own script averages the atoms' charges, and gives any maximum of the density on a bond between two like atoms of a non-metal or metalloid to those atoms.", "The values leave out spin–orbit coupling.", "The remaining notes are on the crystal's structure and ground state.", "In our tests on five chlorides and bromides, the gap in r²SCAN with a U was up to 1.5 eV too narrow.", "r²SCAN+U+rVV10 can choose the wrong magnetic order, or give one to a crystal that really has none."], "values": {"mean_charges_e": {"K": 0.88, "Hg": 0.97, "Co": 1.23, "Cl": -0.62}, "charges_of_unlike_sites_e": {"Cl1": -0.47, "Cl2": -0.64, "Cl3": -0.66}, "mean_basin_volumes_Å3": {"K": 21.4, "Hg": 20.3, "Co": 13.0, "Cl": 31.8}}, "structure": {"cell": {"a": 8.693, "b": 11.793, "c": 8.97, "beta": 111.66}, "sites": [["K", "4e", 0, 0.3564, 0.25], ["Hg", "4a", 0, 0, 0], ["Co", "4e", 0, 0.6832, 0.25], ["Cl", "4e", 0, 0.0917, 0.25], ["Cl", "8f", 0.1291, 0.2091, 0.622], ["Cl", "8f", 0.1746, 0.4276, 0.9502]], "relaxed_in": "r²SCAN+U+rVV10 (U = 2.3 eV on Co)", "starting_structure": "a calculated one from the Alexandria database"}, "ground_state": {"method": "r²SCAN+U+rVV10", "program": "our DFT code", "energy_above_hull_meV_per_atom": 41, "magnetic_order": "antiferromagnetic"}, "run_times": {"this_property": ["Our DFT code, r²SCAN+U+rVV10 single point with Bader charges (32 atoms, 48 k-points, spin-polarised): 1.8 min on 16 vCPUs (Intel Xeon)."]}}